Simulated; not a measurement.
{"material": "amorphous Sn₆₆Hf₁₈In₁₆ oxide", "family": "amorphous oxide semiconductors", "design": {"base": "Sn", "second": "Hf", "second_percent": 18, "third": "In", "third_percent": 16, "fourth": null, "fourth_percent": 0}, "nominal_atomic_percent": {"Hf": 6.16, "In": 5.48, "O": 65.75, "Sn": 22.6}, "method": "One cell of this glass, which learned potentials quenched from the melt and DFT then relaxed. One cell's values scatter about the glass's. Springs kept the hot anions from pairing. So fast a quench leaves more disorder than a real glass has, and the composition may really crystallise or unmix. VASP then calculated the cells in r²SCAN+rVV10 at one k-point, without spin. A cell counts as relaxed if no force is over 0.15 eV/Å. A learned potential proposes how the ions follow a strain or a field, and directions in which it slides are pinned. That can leave one cell's modulus a fifth too high. The moduli are Voigt's averages, an upper bound. Neighbours are counted within 1.32 times the cation's usual distance to its three nearest anions, and their means are over the cations. The mean bond length averages each kind of bond's median. The formation energy is from the elements' crystals and molecules, whose runs had their own cutoff and k-meshes, with no correction. The electrons' responses are plain r²SCAN's. ε∞ is from our DFT code, by perturbation theory on a 3×3×3 mesh, with the cells as VASP had relaxed them. The ions' part of κ is VASP's, with Born charges from a finite field at one k-point. The spectrum is VASP's, of independent electrons on a 3×3×3 mesh, with the empty bands raised by HSE06's shift. Tauc's line is fitted where α is 30,000 to 200,000 per cm, and no gap is given where it ends well below the cells' lowest transitions. The index is at 633 nm, from our DFT code's ε∞, with that spectrum's dispersion.", "check_against_measurements": {"summary": "Against measurements on dense films and bulk glasses of oxides and oxynitrides, this method's mean error, and its root-mean-square error in a change, were: density 1% low and 5% (45 cases); Young's modulus 18% low and 21% (29 cases); index 1% high and 3% (34 cases); dielectric constant κ 3% low and 37% (76 cases); Tauc gap 13% low and 23% (31 cases, and 1 with no value). Over amorphous materials of all sorts, they were 1% high and 2% for 50 bond lengths, and 1% high and 13% for 53 coordination numbers. No formation energy or thermal conductivity was compared. Those cases had ε∞ from VASP's finite field at one k-point, so the index and κ with our DFT code's ε∞ haven't been compared with measurements.", "properties": {"density": {"bar": "met", "least_change_taken_as_resolved": "12%"}, "Young's modulus": {"bar": "missed, with an error in a change of 21% (23% among films), against a bar of 11% and 64% for predicting no change", "least_change_taken_as_resolved": "26%"}, "refractive index": {"bar": "missed, with an error in a change of 4.1% among films, against a bar of 3.5% and 19% for predicting no change", "least_change_taken_as_resolved": "7%"}, "dielectric constant κ": {"bar": "missed, with an error in a change of 37% (45% among films), against a bar of 15% and 90% for predicting no change", "least_change_taken_as_resolved": "57%"}, "mean bond length": {"bar": "missed, with an error in a change of 2.7% among films, against a bar of 2% and 22% for predicting no change", "least_change_taken_as_resolved": "4%"}, "mean coordination number": {"bar": "missed, with an error in a change of 13% (15% among films), against a bar of 10% and 69% for predicting no change", "least_change_taken_as_resolved": "17%"}}}, "atoms_in_the_cell": {"Hf": 6, "In": 6, "O": 67, "Sn": 23}, "density_g_per_cm3": 7.139, "youngs_modulus_gpa": 136.626, "mean_coordination": 6.057, "mean_bond_length_angstrom": 2.1, "formation_energy_ev_per_atom": -2.099, "static_dielectric_constant": 15.384, "refractive_index": 2.119, "tauc_gap_ev": 2.678, "bulk_modulus_gpa": 128.014, "shear_modulus_gpa": 51.669, "electronic_dielectric_constant": 4.308, "hse06_gap_between_levels_at_gamma_ev": 2.534, "failures": [], "structure_from_the_learned_potential": {"cubic_cell_side_angstrom": 10.927, "positions_angstrom": {"Hf": [[6.952, 3.054, 4.214], [3.922, 2.629, 3.202], [5.586, 8.538, 6.397], [7.723, 1.346, 6.885], [0.327, 5.209, 10.762], [2.647, 10.012, 7.181]], "In": [[9.718, 7.27, 4.034], [2.355, 6.984, 5.164], [9.575, 2.661, 1.46], [8.883, 7.396, 0.887], [10.559, 9.768, 6.515], [10.68, 1.935, 8.925]], "O": [[5.07, 3.779, 1.974], [0.726, 6.439, 3.689], [4.641, 9.56, 10.2], [6.888, 7.843, 8.216], [3.541, 0.678, 2.651], [2.588, 3.396, 6.363], [10.23, 0.564, 10.483], [9.553, 9.179, 4.814], [8.008, 1.615, 0.478], [1.855, 5.623, 1.383], [0.043, 7.113, 0.46], [10.615, 0.643, 5.149], [1.914, 8.899, 8.959], [9.036, 10.879, 7.503], [1.702, 6.069, 9.439], [6.677, 4.011, 10.498], [4.928, 2.504, 4.977], [4.037, 3.405, 8.513], [10.046, 3.417, 10.382], [6.433, 10.263, 7.364], [3.221, 4.748, 3.382], [2.608, 2.684, 1.319], [8.259, 3.119, 5.792], [6.991, 5.064, 8.163], [3.922, 5.981, 8.068], [3.896, 4.55, 10.692], [3.683, 0.627, 8.242], [1.518, 8.86, 5.973], [1.918, 2.534, 3.661], [5.193, 6.861, 10.213], [8.457, 10.643, 2.46], [6.293, 4.838, 4.28], [0.071, 2.778, 7.041], [9.473, 9.118, 10.189], [10.75, 1.107, 2.171], [6.822, 6.973, 5.893], [5.004, 1.633, 10.633], [1.473, 10.466, 3.368], [4.46, 7.238, 5.097], [8.6, 2.436, 8.406], [7.31, 8.809, 0.742], [4.163, 9.924, 5.515], [5.123, 9.616, 2.437], [5.972, 1.531, 2.762], [1.943, 0.909, 10.494], [10.863, 3.668, 4.549], [9.119, 5.736, 10.559], [1.384, 9.722, 0.873], [0.749, 10.92, 8.057], [9.45, 8.176, 7.517], [8.072, 6.874, 2.847], [2.566, 0.852, 5.985], [7.3, 0.927, 4.916], [5.349, 6.771, 2.096], [5.945, 1.81, 7.673], [2.716, 8.043, 3.236], [3.235, 7.616, 0.62], [1.273, 5.724, 6.448], [9.577, 5.145, 7.992], [1.481, 3.466, 9.382], [10.411, 8.607, 2.41], [7.871, 3.31, 2.453], [6.571, 8.942, 4.518], [9.191, 5.968, 5.55], [10.791, 4.28, 1.713], [7.283, 10.731, 9.725], [4.029, 8.603, 7.716]], "Sn": [[9.952, 4.273, 6.199], [1.09, 2.074, 5.428], [8.126, 9.367, 8.49], [3.332, 7.532, 9.412], [6.674, 10.605, 3.461], [3.879, 5.505, 1.533], [8.192, 6.564, 7.264], [10.348, 10.436, 3.448], [3.407, 9.861, 3.688], [3.155, 2.597, 10.289], [0.665, 10.074, 9.967], [1.36, 7.833, 1.764], [8.51, 10.594, 0.386], [4.095, 2.122, 6.812], [8.394, 4.173, 9.415], [2.26, 4.757, 7.893], [5.405, 0.184, 9.137], [1.762, 0.778, 1.636], [1.2, 4.507, 3.15], [6.273, 6.773, 3.951], [6.366, 2.597, 1.001], [5.304, 8.398, 0.762], [5.296, 5.029, 9.26]]}}, "structure_relaxed_by_dft": {"cubic_cell_side_angstrom": 10.896, "positions_angstrom": {"Hf": [[6.977, 3.069, 4.238], [3.935, 2.631, 3.202], [5.57, 8.512, 6.397], [7.743, 1.36, 6.867], [0.322, 5.189, 10.7], [2.638, 9.98, 7.182]], "In": [[9.672, 7.237, 3.993], [2.324, 6.925, 5.131], [9.54, 2.659, 1.457], [8.845, 7.372, 0.867], [10.532, 9.701, 6.505], [10.667, 1.929, 8.905]], "O": [[5.037, 3.8, 1.957], [0.712, 6.397, 3.689], [4.642, 9.582, 10.189], [6.88, 7.797, 8.221], [3.539, 0.674, 2.655], [2.605, 3.381, 6.329], [10.201, 0.574, 10.476], [9.515, 9.13, 4.806], [7.969, 1.614, 0.493], [1.841, 5.61, 1.357], [0.039, 7.094, 0.427], [10.554, 0.631, 5.152], [1.918, 8.887, 8.951], [9.028, 10.833, 7.48], [1.683, 6.065, 9.36], [6.652, 4.014, 10.462], [4.934, 2.499, 4.976], [4.034, 3.373, 8.489], [10.023, 3.41, 10.351], [6.422, 10.216, 7.352], [3.201, 4.753, 3.388], [2.599, 2.702, 1.328], [8.294, 3.136, 5.797], [6.964, 5.025, 8.109], [3.893, 5.937, 7.986], [3.875, 4.558, 10.637], [3.68, 0.617, 8.216], [1.528, 8.792, 5.97], [1.928, 2.506, 3.648], [5.18, 6.847, 10.147], [8.42, 10.61, 2.468], [6.235, 4.83, 4.272], [0.1, 2.775, 7.029], [9.46, 9.092, 10.165], [10.711, 1.106, 2.181], [6.78, 6.944, 5.889], [5.002, 1.652, 10.612], [1.46, 10.438, 3.392], [4.416, 7.232, 5.078], [8.584, 2.4, 8.419], [7.278, 8.791, 0.733], [4.174, 9.913, 5.52], [5.101, 9.585, 2.439], [5.948, 1.558, 2.769], [1.936, 0.923, 10.474], [10.828, 3.636, 4.502], [9.083, 5.714, 10.52], [1.4, 9.71, 0.887], [0.762, 10.883, 8.034], [9.436, 8.127, 7.515], [8.021, 6.844, 2.817], [2.556, 0.83, 5.962], [7.295, 0.939, 4.904], [5.315, 6.767, 2.08], [5.95, 1.805, 7.645], [2.696, 8.015, 3.212], [3.217, 7.602, 0.589], [1.154, 5.608, 6.407], [9.563, 5.136, 7.985], [1.472, 3.474, 9.372], [10.371, 8.588, 2.382], [7.848, 3.341, 2.453], [6.552, 8.912, 4.51], [9.151, 5.959, 5.519], [10.754, 4.275, 1.689], [7.285, 10.713, 9.7], [4.014, 8.562, 7.714]], "Sn": [[10.065, 4.35, 6.183], [1.075, 2.042, 5.402], [8.105, 9.333, 8.47], [3.307, 7.478, 9.363], [6.638, 10.588, 3.465], [3.859, 5.494, 1.521], [8.168, 6.528, 7.238], [10.303, 10.399, 3.45], [3.39, 9.823, 3.698], [3.152, 2.595, 10.271], [0.663, 10.051, 9.956], [1.354, 7.817, 1.733], [8.486, 10.566, 0.397], [4.098, 2.1, 6.786], [8.366, 4.151, 9.378], [2.244, 4.709, 7.853], [5.412, 0.21, 9.121], [1.757, 0.797, 1.66], [1.196, 4.474, 3.118], [6.233, 6.762, 3.937], [6.354, 2.627, 1.012], [5.275, 8.385, 0.749], [5.278, 5.013, 9.208]]}}, "run_times": ["melt and quench on the learned potential PET-MAD-S 1.6, 6 runs (99 to 102 atoms): 2,031 to 4,494 s each on 16 vCPUs (AMD EPYC, Intel Xeon).", "r²SCAN response to a field in our DFT code, 4 runs (99 to 102 atoms): 33 to 42 s each on one H100."]}